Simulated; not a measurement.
{"formula": "Cu2SnSeS2", "space_group": "Cmc2_1", "property": "quasiparticle band gap", "method": {"name": "G₀W₀ from HSE06 with the DFT code's correction for the incomplete basis, without phonons or spin–orbit coupling", "program": "The DFT code, with the basis correction from", "known_error": "In our tests on 40 compounds of Cu, G₀W₀ from HSE06 with the basis correction and the self-energy's diagonal alone missed 27 measured band gaps by 0.2 eV on average (by 5% in the median) and by 0.9 at worst, and was too wide in 20 and too narrow in 7. It lay from 0.15 eV above to 0.96 eV above the 13 measured optical gaps, which excitons can lower, and differed from them by 14% in the median. Spin–orbit coupling was included in 1 of those tests."}, "notes": ["Spin–orbit coupling on Sn can narrow the gap by tenths of an eV or more where its p or d states form a band edge, above all a degenerate one.", "The remaining notes are on the crystal's structure and ground state.", "r²SCAN puts Cu's and Ag's filled d levels too high, so such a compound's gap is typically 0.6 to 1.1 eV too narrow, and can close."], "structure": {"cell": {"a": 11.633, "b": 6.73, "c": 6.45}, "sites": [["Cu", "8b", 0.1802, 0.1549, 0], ["Sn", "4a", 0, 0.3101, 0.4665], ["Se", "4a", 0, 0.3096, 0.8744], ["S", "8b", 0.1775, 0.1559, 0.3555]], "relaxed_in": "r²SCAN", "starting_structure": "a calculated one from the Alexandria database"}, "values": {"band_gap_eV": 0.76, "gap_type": "direct", "valence_top_at": "Γ", "conduction_bottom_at": "Γ", "least_direct_gap_eV": 0.76, "numerical_error_eV": 0.25, "quasiparticle_weight_at_valence_top": 0.72, "quasiparticle_weight_at_conduction_bottom": 0.77, "gap_between_the_same_states_in_HSE06_eV": 0.6, "gap_between_the_same_states_with_bare_exchange_eV": 7.3, "band_gap_with_spin_orbit_eV": null}, "ground_state": {"method": "r²SCAN", "program": "dft", "energy_above_hull_meV_per_atom": 31, "band_gap_eV": 0.0, "band_gap_with_spin_orbit_eV": 0.0, "magnetic_order": "none"}, "notes_on_the_results": {"notes": ["On 64 k-points, with the screening and the empty bands cut off at 100 eV, G₀W₀'s gap is an unconverged 0.38 eV between the final edge states. Extrapolating the mesh, from 32 and 64 points, changes that by +0.04 eV. The DFT code's own correction for the incomplete basis, taken from two further runs on that finer mesh, one without it and one with it and with the program's own choice of bands and screening cutoff, changes it by +0.34 eV. The numerical error is about ±0.25 eV, mostly from the basis. The basis's share of that error isn't measured for this crystal, but is taken as 40% of the correction, and at least 0.25 eV.", "The compact d levels of Cu converge very slowly with the basis in GW, so where they form a band edge, the gap rests on the DFT code's correction for that basis, and may be off by a few tenths of an eV.", "The gap with spin–orbit coupling isn't given. The coupling's effect is taken from r²SCAN's band edges, and without a hybrid the crystal has hardly any gap.", "As is usual, this G₀W₀ takes only the self-energy's diagonal, and linearises the quasiparticle equation. The weights Z are from the runs without the basis correction.", "The DFT code gives the quasiparticle levels and their correction for the basis, and our own scripts extrapolate them in k-points and interpolate them onto a denser mesh of k-points."]}, "run_times": {"this_property": ["G₀W₀@HSE06 quasiparticle energies with their ground state (12 atoms, 32 k-points, 653 bands, 100 eV screening cutoff): 84 s on 16 vCPUs (AMD EPYC).", "G₀W₀@HSE06 quasiparticle energies with their ground state (12 atoms, 64 k-points, 653 bands, 100 eV screening cutoff): 95 s on 60 vCPUs (Intel Xeon).", "r²SCAN single point with band energies (12 atoms, 180 k-points, bands at 15 k-points): 28 s on 4 vCPUs (AMD EPYC).", "G₀W₀@HSE06 quasiparticle energies without the basis correction, with their ground state (12 atoms, 64 k-points, 653 bands, 100 eV screening cutoff): 14 min on 4 vCPUs (Intel Xeon).", "G₀W₀@HSE06 quasiparticle energies with the basis correction, with their ground state (12 atoms, 64 k-points, 416 bands, 100 eV screening cutoff): 8.8 min on 4 vCPUs (Intel Xeon).", "Together these used 3.5 vCPU-hours."]}}